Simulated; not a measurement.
{"formula": "C14H20N6O8S2Zn", "space_group": "P-1", "property": "refractive index and optical absorption", "method": {"name": "r²SCAN+rVV10 by independent particles, moved to HSE06's gap, without excitons, local fields, phonons or spin–orbit coupling", "program": "dft", "known_error": "In our tests on three crystals of molecules or rare-gas atoms the refractive index was 6 to 9% too high, partly because their relaxed cells are denser than the measured ones."}, "notes": ["Local fields, which are strong in a molecule or a molecular ion, would lower the index most along its bonds, and can halve the birefringence, though they hardly changed a carbonate's.", "The onsets rest on HSE06's gap, which is too narrow in such crystals, and leave out excitons, which lower a real edge and so take back much of that error, or reverse it. In our two tests, that gap lay 0.3 and 0.4 eV above the measured edge of absorption.", "Coordinates of k are in the reciprocal axes of the conventional cell.", "The remaining notes are on the crystal's structure and ground state.", "In a crystal of molecules, the gap in r²SCAN+rVV10 was typically 35 to 45% narrower than by G₀W₀ in our tests."], "structure": {"cell": {"a": 6.86, "b": 7.83, "c": 9.516, "alpha": 92.02, "beta": 90.33, "gamma": 104.99}, "sites": [["Zn", "1a", 0, 0, 0], ["C", "2i", 0.0849, 0.3423, 0.8532], ["C", "2i", 0.109, 0.1116, 0.7035], ["C", "2i", 0.1429, 0.4644, 0.7503], ["C", "2i", 0.169, 0.2236, 0.594], ["C", "2i", 0.1872, 0.4046, 0.6175], ["C", "2i", 0.251, 0.5274, 0.5071], ["C", "2i", 0.3363, 0.6159, 0.2983], ["O", "2i", 0.1926, 0.1826, 0.1417], ["O", "2i", 0.2376, 0.8798, 0.9459], ["O", "2i", 0.2776, 0.4656, 0.3761], ["O", "2i", 0.5032, 0.9239, 0.7328], ["N", "2i", 0.0679, 0.1693, 0.8315], ["N", "2i", 0.2889, 0.6992, 0.5138], ["N", "2i", 0.3422, 0.7564, 0.3815], ["H", "2i", 0.0515, 0.3837, 0.9579], ["H", "2i", 0.0923, 0.9704, 0.6903], ["H", "2i", 0.1526, 0.6029, 0.7739], ["H", "2i", 0.2028, 0.1718, 0.4925], ["H", "2i", 0.251, 0.3079, 0.1241], ["H", "2i", 0.2953, 0.8153, 0.0142], ["H", "2i", 0.3029, 0.1431, 0.186], ["H", "2i", 0.34, 0.9157, 0.8729], ["H", "2i", 0.4235, 0.8449, 0.6589], ["H", "2i", 0.4398, 0.9617, 0.3128], ["S", "2i", 0.3919, 0.6001, 0.1278]], "relaxed_in": "r²SCAN+rVV10", "starting_structure": "a measured one from the Crystallography Open Database"}, "values": {"refractive_index_at_long_wavelengths": 1.84, "electronic_permittivity": 3.44, "refractive_index_at_589_nm": 1.95, "refractive_index_at_589_nm_by_polarisation": {"at 16° from a": 1.58, "at 29° from b": 1.91, "at 31° from c": 2.38}, "birefringence_at_long_wavelengths": 0.565, "birefringence_at_589_nm": 0.798, "abbe_number": 6.3, "onset_of_direct_absorption_at_1_per_μm_eV": 2.88, "onset_above_band_gap_eV": 0.04, "onset_of_direct_absorption_at_10_per_μm_eV": 2.96, "direct_absorption_at_589_nm_per_μm": 0, "efficiency_of_an_ideal_solar_cell_0.5_μm_thick_by_direct_absorption_percent": 5.2}, "ground_state": {"method": "r²SCAN+rVV10", "program": "dft", "energy_above_hull_meV_per_atom": 219, "magnetic_order": "none"}, "notes_on_the_results": {"notes": ["Every transition is moved up by 0.69 eV, which makes the least direct gap 2.87 eV, as in HSE06. The band gap in HSE06 is 2.84 eV, and without phonons nothing is absorbed between the two.", "The transition across r²SCAN+rVV10's least direct gap, at the zone-boundary point k = (0, 0, 0.5), is forbidden or nearly so: its Kane energy 2|p|²/m is under 0.01 eV. The first transition at that point whose mean Kane energy is 1 eV or more lies 2.13 eV higher. But absorption is strong just above that gap, so the transition across the least direct gap doesn't describe the edge.", "Some polarisation reaches 1 per μm at 2.87 eV, and at 2.97 eV all of them do, a spread of 0.11 eV. The first polarisation lies at 29° from c and the last at 9° from a, 87° apart.", "Up to 10 eV, the mean ε₂, smoothed by 0.1 eV, has 8 peaks, of which the lowest in energy and the most prominent are 5.1 at 3.1 eV, 3.2 at 5.0 eV, 3.1 at 5.5 eV and 2.5 at 6.1 eV.", "The mean indices, the absorption, its onsets and the efficiency are from n and k averaged over the three principal polarisations, whose permittivities are the eigenvalues of the complex tensor. The electronic permittivity is the mean of those eigenvalues in the static limit, and so needn't be the mean index squared.", "Sunlight (AM1.5G) offers 2.8 mA/cm² above the band gap of 2.84 eV, of which a film 500 nm thick on a mirror, with no reflection at its front, absorbs 2.2. With only the radiative loss of a perfect absorber with that gap, a film's efficiency would be 5.2%.", "At photon energies where a polarisation has a negative ε₁ and an ε₂ under 0.05, it reflects light and hardly absorbs it, so its k counts as zero in the absorption, the onsets and the efficiency. That holds for a uniform film, and for these smeared lines, which have no far tails. Lines with tails could absorb much of that light, and so could a film of very fine grains, unless all three ε₁ are negative. Counting that k would raise the efficiency from 5.2 to 5.6%.", "The remaining notes are on the crystal's structure and ground state.", "Its volume ends 6% smaller than in the measured structure from which it began. The calculation leaves out thermal and zero-point expansion."]}, "run_times": {"this_property": ["HSE06 single point with band energies (51 atoms, 24 k-points, bands at 4 k-points): 25 s on 32 vCPUs (AMD EPYC).", "r²SCAN+rVV10 single point with independent-particle optics (51 atoms, 48 k-points, 210 bands, k·p interpolation between the k-points): 48 s on 16 vCPUs (AMD EPYC).", "r²SCAN+rVV10 single point with independent-particle optics (51 atoms, 48 k-points, 1 k-point for the optics, 66 empty bands): 37 s on 16 vCPUs (AMD EPYC).", "Together these used 36 vCPU-minutes."]}}